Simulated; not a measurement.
{"formula": "La5Sn2As", "space_group": "I4/mcm", "property": "relaxed structure and formation energy", "method": {"name": "r²SCAN", "program": "dft", "known_error": "On alloys and other crystals with few anions or none in our tests, it missed measured formation enthalpies by 0.05 eV per atom and volumes by 1.5% on average. Its competing phases and elements may have used any of our builds. Put on one zero, their energies agreed within 0.13 meV per atom in nine of ten, but about one magnetic run in fifty ended in another state."}, "notes": ["The values with spin–orbit coupling rest on a further run, with no atom moved and the spins started along c. All the others leave it out.", "The hull is built from a list of measured and predicted phases of these elements, in the same method. Most of those were relaxed by a learned potential and then loosely by DFT, which in a few left the potential's cell as it was.", "The states at the Fermi level are averaged over about 0.1 eV.", "A label such as La1 counts that element's sites, in the structure's order.", "Our list of phases has no other structure of this formula, so none was compared.", "r²SCAN puts grey tin, the reference for Sn, about 0.1 eV per atom too far below white tin, the metal (against the real difference in Mehl et al., arXiv:2010.07168). So a metal's formation energy can be about 0.1 eV too high for each Sn atom, as our fit to measured intermetallics also finds, with a wide scatter. That changes its energy above the hull only where elemental Sn is a competing phase.", "r²SCAN can give a metal moments that are too large, or that the real one lacks, and can choose the wrong order."], "caution": "Some of these results are doubtful; see the notes after them.", "structure": {"cell": {"a": 8.453, "c": 14.065}, "sites": [["La", "4c", 0, 0, 0], ["La", "16l", 0.1684, 0.6684, 0.1542], ["Sn", "8h", 0.3706, 0.8706, 0], ["As", "4a", 0, 0, 0.25]], "relaxed_in": "r²SCAN", "before_relaxation": {"source": "a guess, made by putting other elements into a known structure and scaling its cell", "space_group": "I4/mcm", "cell": {"a": 8.119, "c": 14.831}, "sites": [["La", "4c", 0, 0, 0], ["La", "16l", 0.1701, 0.6701, 0.137], ["Sn", "8h", 0.3803, 0.8803, 0], ["As", "4a", 0, 0, 0.25]]}}, "values": {"formation_energy_eV_per_atom": -0.889, "energy_above_hull_meV_per_atom": 125, "cohesive_energy_eV_per_atom": 4.52, "band_gap_eV": 0.0, "states_at_fermi_level_per_eV_per_atom": 0.82, "unenhanced_sommerfeld_coefficient_mJ_per_K2_per_mol_of_atoms": 1.93, "density_g_per_cm3": 6.65, "volume_Å3_per_atom": 31.4, "magnetic_order": "ferromagnetic", "kind_of_order_is_decided_in_this_method": false, "net_moment_μB_per_formula_unit": 3.04, "formation_energy_with_spin_orbit_eV_per_atom": -0.891, "band_gap_with_spin_orbit_eV": 0.0, "states_at_fermi_level_with_spin_orbit_per_eV_per_atom": 0.83, "dimensions_of_bonding": 3, "is_polar": false, "nearest_neighbours_Å": {"Sn–Sn": 3.09, "La–Sn": 3.25, "La–As": 3.42}, "neighbours": {"La1": "4 Sn at 3.32 Å, 2 As at 3.52 Å and 8 La at 3.82 Å", "La2": "3 Sn (1 at 3.25 and 2 at 3.34 Å), 6 La (1 at 3.33 and 5 at 3.82 to 4.03 Å) and 2 As at 3.42 Å", "Sn": "1 Sn at 3.09 Å and 8 La (2 at 3.25, 2 at 3.32 and 4 at 3.34 Å)", "As": "10 La (8 at 3.42 and 2 at 3.52 Å)"}, "lowest_mixture_of_other_formulas": [{"formula": "La5Sn3", "space_group": "P6_3/mcm", "share_of_atoms": 0.5, "formation_energy_eV_per_atom": -0.832, "structure_is_from": "the Materials Project"}, {"formula": "LaAs", "space_group": "Fm-3m", "share_of_atoms": 0.25, "formation_energy_eV_per_atom": -1.838, "structure_is_from": "the Materials Project"}, {"formula": "La3Sn", "space_group": "Pm-3m", "share_of_atoms": 0.25, "formation_energy_eV_per_atom": -0.556, "structure_is_from": "the Materials Project"}], "energy_above_that_mixture_meV_per_atom": 125}, "notes_on_the_results": {"notes": ["DFT reaches this structure both by itself and after a learned potential has taken the relaxation's first steps. No distortion of lower symmetry was looked for, except any that an order of spins or orbitals brings, so the crystal may be unstable against one.", "The formation energy is relative to double hcp La, grey Sn and black As (not its usual form).", "The magnetic order is undecided, since the lowest states are too close to rank with confidence."]}, "run_times": {"relaxation_and_ground_state": ["The learned potential PET-MAD, first guess at the structure, which DFT may not use (16 atoms): 15 s on 4 vCPUs (AMD EPYC).", "r²SCAN single point, 3 runs (16 atoms): from 26 s (5×5×5 k-mesh, light settings) to 38 s (3×3×3 k-mesh, spin-polarised) on 4 vCPUs (Intel Xeon), summing to 95 s.", "r²SCAN single point, 17 runs (spin-polarised): from 15 s to 1.8 min (both of those: 16 atoms, 5×5×5 k-mesh, light settings) on 16 vCPUs, summing to 15 min.", "r²SCAN relaxation, 4 runs (spin-polarised): from 30 s (16 atoms, 32 k-points, 6 steps) to 75 s (32 atoms, 75 k-points, 5 steps) on 16 vCPUs, summing to 3.5 min.", "r²SCAN single point, 2 runs (16 atoms, 5×5×5 k-mesh, spin-polarised, light settings): 3.4 to 6.0 min each on 16 vCPUs.", "r²SCAN single point with band energies (16 atoms, 200 k-points, bands at 61 k-points, spin-polarised): 37 s on 16 vCPUs (AMD EPYC).", "r²SCAN single point with density of states (16 atoms, 75 k-points, 600-point k-mesh for the density of states, spin-polarised): 38 s on 16 vCPUs (Intel Xeon).", "r²SCAN+SOC single point with density of states (16 atoms, 75 k-points, 600-point k-mesh for the density of states): 2.1 min on 16 vCPUs (AMD EPYC).", "Together these used 8.5 vCPU-hours."]}}